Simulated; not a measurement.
{"series": "Na adatoms on faces of Rh", "what_changes": "the face", "about": "These values are gathered from the members' own records, and the series may have further members that aren't given here. A pair of members is compared in the methods that have both. The methods disagree on it if two put it in opposite orders, each by more than any stated margin, and it's otherwise too close to tell if one is within that margin. Signs are counted likewise. A percentage is null where the mean size is within the margin. Agreement between methods doesn't show that they're right.", "quantities": [{"quantity": "barrier for hopping, in the easiest direction, in eV", "methods_and_checks": ["Plane-wave PAW in the DFT code. Sites and paths were searched on a learned potential that was corrected to each member's first method, and were converged in every semilocal one, while any hybrid's values are single points. A barrier for hopping is the highest saddle on the lowest route that was found from the adatom's lowest site to a copy of it, less that site's energy. On flat faces, mostly of metals, r²SCAN+rVV10's barriers have a median error of 26% against 87 measurements, which misses our mark of 20%."], "members": [{"member": "Rh(100)", "note": "Its own record lists a doubt.", "r²SCAN+rVV10": 0.113, "PBEsol": 0.117, "RPBE": 0.114}, {"member": "Rh(110)", "note": "Its own record lists a doubt.", "PBEsol": 0.102, "r²SCAN+rVV10": 0.087, "RPBE": 0.099}, {"member": "Rh(111)", "note": "Its own record lists a doubt.", "PBEsol": 0.015, "r²SCAN+rVV10": 0.013, "RPBE": 0.014}], "agreement": {"margin": 0.02, "all methods": {"on_each_member's_sign": {"agree": 2, "disagree": 0, "too_close_to_tell": 1}, "on_each_pair's_order": {"agree": 2, "disagree": 0, "too_close_to_tell": 1}}, "PBEsol against r²SCAN+rVV10": {"on_each_member's_sign": {"agree": 2, "disagree": 0, "too_close_to_tell": 1}, "on_each_pair's_order": {"agree": 2, "disagree": 0, "too_close_to_tell": 1}, "mean_difference": 0.007, "mean_absolute_difference_as_percent_of_the_mean_size": 9.9, "mean_absolute_difference_in_changes_between_members_as_percent_of_their_mean_size": 13.0}, "RPBE against r²SCAN+rVV10": {"on_each_member's_sign": {"agree": 2, "disagree": 0, "too_close_to_tell": 1}, "on_each_pair's_order": {"agree": 2, "disagree": 0, "too_close_to_tell": 1}, "mean_difference": 0.00467, "mean_absolute_difference_as_percent_of_the_mean_size": 6.6, "mean_absolute_difference_in_changes_between_members_as_percent_of_their_mean_size": 11.0}}}, {"quantity": "adsorption energy, in eV", "methods_and_checks": ["Plane-wave PAW in the DFT code. Sites and paths were searched on a learned potential that was corrected to each member's first method, and were converged in every semilocal one, while any hybrid's values are single points. An adsorption energy is from the clean slab and the free atom, and is negative where the atom binds. Against 26 measured adsorption energies of metal atoms, nearly all on metals, r²SCAN+rVV10's median error is 26% (0.53 eV; always guessing the measured median gives 15%), and it binds too strongly in 21. That misses our mark of 10%."], "members": [{"member": "Rh(100)", "note": "Its own record lists a doubt.", "r²SCAN+rVV10": -2.763, "PBEsol": -2.684, "RPBE": -2.252}, {"member": "Rh(110)", "note": "Its own record lists a doubt.", "PBEsol": -2.516, "r²SCAN+rVV10": -2.506, "RPBE": -2.117}, {"member": "Rh(111)", "note": "Its own record lists a doubt.", "PBEsol": -2.58, "r²SCAN+rVV10": -2.611, "RPBE": -2.135}], "agreement": {"margin": 0.02, "all methods": {"on_each_member's_sign": {"agree": 3, "disagree": 0}, "on_each_pair's_order": {"agree": 2, "disagree": 0, "too_close_to_tell": 1}}, "PBEsol against r²SCAN+rVV10": {"on_each_member's_sign": {"agree": 3, "disagree": 0}, "on_each_pair's_order": {"agree": 3, "disagree": 0}, "mean_difference": 0.0333, "mean_absolute_difference_as_percent_of_the_mean_size": 1.5, "mean_absolute_difference_in_changes_between_members_as_percent_of_their_mean_size": 34.6}, "RPBE against r²SCAN+rVV10": {"on_each_member's_sign": {"agree": 3, "disagree": 0}, "on_each_pair's_order": {"agree": 2, "disagree": 0, "too_close_to_tell": 1}, "mean_difference": 0.459, "mean_absolute_difference_as_percent_of_the_mean_size": 17.5, "mean_absolute_difference_in_changes_between_members_as_percent_of_their_mean_size": 47.5}}}]}